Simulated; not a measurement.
{"formula": "Ca2InSbAs", "space_group": "P2_1/m", "property": "band gap", "method": {"name": "HSE06, without phonons or spin–orbit coupling, but for the values that name the coupling", "program": "dft", "known_error": "In our tests HSE06 closed several narrow gaps, of up to 0.3 eV, and an optical one of 0.75 eV. A zero can also be false where the real crystal has a lower symmetry."}, "values": {"band_gap_eV": 0.0, "band_gap_with_spin_orbit_eV": 0.0}, "structure": {"cell": {"a": 8.37, "b": 4.331, "c": 8.339, "beta": 115.86}, "sites": [["Ca", "2e", 0.0493, 0.25, 0.3328], ["Ca", "2e", 0.5678, 0.25, 0.7033], ["In", "2e", 0.6255, 0.25, 0.0938], ["Sb", "2e", 0.147, 0.25, 0.9904], ["As", "2e", 0.7201, 0.25, 0.4419]], "relaxed_in": "r²SCAN+rVV10", "starting_structure": "a calculated one from the Alexandria database"}, "ground_state": {"method": "r²SCAN+rVV10", "program": "dft", "energy_above_hull_meV_per_atom": 74, "band_gap_eV": 0.0, "band_gap_with_spin_orbit_eV": 0.0, "magnetic_order": "none"}, "notes_on_the_results": {"notes": ["When HSE06 is made self-consistent with spin–orbit coupling, there is still no gap."]}, "run_times": {"this_property": ["HSE06 single point with band energies (10 atoms, 60 k-points, bands at 9 k-points): 40 s on 16 vCPUs (AMD EPYC).", "r²SCAN+SOC single point with band energies (10 atoms, 112 k-points, with a search for the band edges over many further k-points): 24 s on 16 vCPUs (AMD EPYC).", "HSE06+SOC single point with band energies (10 atoms, 60 k-points, bands at 3 k-points): 2.4 min on 32 vCPUs (AMD EPYC).", "r²SCAN single point (10 atoms, 32 k-points): 8 s on 4 vCPUs (AMD EPYC).", "r²SCAN single point (10 atoms, 336 k-points): 11 s on 16 vCPUs (AMD EPYC).", "r²SCAN single point with band energies (10 atoms, 168 k-points, bands at 249 k-points): 13 s on 16 vCPUs (AMD EPYC).", "Together these used 1.7 vCPU-hours."]}}